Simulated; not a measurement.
{"formula": "SrNiPdSn2", "space_group": "I-4m2", "property": "electric field gradients and quadrupole couplings", "method": {"name": "r²SCAN", "program": "our DFT code", "known_error": "In our tests on 74 crystals, 83 quadrupole couplings of various elements lay typically 10% from the measured ones, and within 25% four times in five, though small ones can be far off."}, "notes": ["The gradients are for atoms at rest. Vzz is the tensor's principal value of largest size. A coupling is the size of eQVzz/h, for the isotope's tabulated quadrupole moment Q (Stone, IAEA, INDC(NDS)-0833, 2021).", "Spin–orbit coupling is left out, which can move the gradients at and beside Sn. In our tests it moved some heavy elements' by next to nothing, and Bi's in Bi₂Se₃ by over half.", "The gradient at Pd is what is left of large parts that cancel. In our repeats of gradients over 0.3 × 10²¹ V/m² that passed our other checks, our DFT code's and VASP's sizes differed by over a quarter at 3 of 36 sites of Pd and 12 of 55 of Pt.", "The gradient at Ni is less sure than the known error says. In our repeats of gradients over 0.3 × 10²¹ V/m² that passed our other checks, our DFT code's and VASP's sizes differed by over a quarter at 17 of 48 sites of Ni and 12 of 44 of Ir, against 4% of all others."], "caution": "Some of these results are doubtful; see the notes after them.", "values": {"sites": {"Sr": {"Vzz_1e21_V_per_m2": -2.0, "asymmetry": 0.0, "isotope": "87Sr", "quadrupole_coupling_size_MHz": 14.7, "highest_NQR_line_MHz": 2.45}, "Ni": {"Vzz_1e21_V_per_m2": -0.43, "asymmetry": 0.0, "Vzz_axis": "along c", "isotope": "61Ni", "quadrupole_coupling_size_MHz": 1.69, "highest_NQR_line_MHz": 0.847}, "Pd": {"Vzz_1e21_V_per_m2": 2.12, "asymmetry": 0.0, "isotope": "105Pd", "quadrupole_coupling_size_MHz": 33.8, "highest_NQR_line_MHz": 10.1}, "Sn": {"Vzz_1e21_V_per_m2": 12.0, "asymmetry": 0.16}}}, "structure": {"cell": {"a": 4.588, "c": 10.832}, "sites": [["Sr", "2a", 0, 0, 0], ["Ni", "2c", 0, 0.5, 0.25], ["Pd", "2d", 0, 0.5, 0.75], ["Sn", "4e", 0, 0, 0.3617]], "relaxed_in": "r²SCAN", "starting_structure": "a calculated one from the Alexandria database"}, "ground_state": {"method": "r²SCAN", "program": "our DFT code", "energy_above_hull_meV_per_atom": 56, "magnetic_order": "none"}, "notes_on_the_results": {"notes": ["At Ni, a coarser mesh of k-points changes the gradient by 10%.", "By Löwdin's projections, Ni's d orbitals hold 8.95 electrons, and dxy + dx²−y² − (dxz + dyz)/2 − dz² is −0.03, with z along the axis of Vzz. These counts move charge from anions to cations, so they compare only between sites with like neighbours, and to about 0.03 electron. A positive imbalance makes Vzz more positive, but uneven p orbitals, which aren't counted, often outweigh it.", "At Sr, Pd and Sn, a coarser mesh of k-points may change the gradient by up to a quarter, or by 0.04 × 10²¹ V/m² where it is small."]}, "run_times": {"this_property": ["Our DFT code, r²SCAN single point with electric field gradients (5 atoms, 3,888 k-points): 26 s on 16 vCPUs (AMD EPYC).", "Our DFT code, r²SCAN single point with electric field gradients (5 atoms, 1,600 k-points): 36 s on 4 vCPUs (AMD EPYC).", "Our DFT code, r²SCAN single point (5 atoms, 864 k-points): 24 s on 4 vCPUs (AMD EPYC).", "Together these used 11 vCPU-minutes."]}}